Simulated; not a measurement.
{"formula": "Au4SiSb", "space_group": "P-1", "property": "plasma frequency and Fermi velocity", "method": {"name": "r²SCAN", "program": "The DFT code and BoltzTraP2 26.3.1", "known_error": "In our tests on 28 metals, its plasma frequencies missed the measured ones by 13% in the median and were mostly too high, most of all in the magnets Fe and FeSn, at 1.7 and 2.6 times the measured."}, "notes": ["BoltzTraP2 interpolated the bands from 3588 irreducible k-points. The sums over the Fermi surface are at 300 K, without spin–orbit coupling. The plasma frequency is Drude's, unscreened. All electrons are taken to have one mean free path λ, which isn't calculated. Correlations that make electrons heavier are left out."], "caution": "The crystal's structure or ground state is in some doubt; see the notes after the results.", "structure": {"cell": {"a": 4.73, "b": 6.907, "c": 8.096, "alpha": 99.2, "beta": 89.99, "gamma": 69.69}, "sites": [["Au", "2i", 0.0223, 0.34, 0.1], ["Au", "2i", -0.1497, 0.8913, 0.3991], ["Au", "2i", 0.3489, 0.9105, 0.8772], ["Au", "2i", 0.302, 0.4009, 0.4312], ["Si", "2i", -0.1347, 0.2537, 0.3641], ["Sb", "2i", 0.4531, 0.2803, 0.8361]], "relaxed_in": "r²SCAN", "starting_structure": "a calculated one from the Alexandria database"}, "values": {"plasma_frequency_eV": 3.47, "rms_fermi_velocity_1e5_m_per_s": 5.8, "resistivity_times_mean_free_path_1e-16_ohm_m2": 25.4, "lowest_plasma_frequency_eV": 3.11, "highest_plasma_frequency_eV": 3.86, "resistivity_times_mean_free_path_along_best_axis_1e-16_ohm_m2": 21.1, "resistivity_times_mean_free_path_along_worst_axis_1e-16_ohm_m2": 30.7}, "ground_state": {"method": "r²SCAN", "program": "dft", "energy_above_hull_meV_per_atom": 24, "magnetic_order": "none"}, "notes_on_the_results": {"notes": ["The plasma frequency is 3.86 eV at 30° from the normal to the bc plane, 3.41 at 25° from the normal to the ac plane and 3.11 at 6° from [10−1], with a root mean square of 3.47. On their own k-mesh, these sums have 0.28 states per eV and atom at the Fermi level.", "The resistivity times λ is 21.1 × 10⁻¹⁶ Ω m² at 27° from the normal to the bc plane, 26.4 at 24° from b and 30.7 at 3° from [10−1], with a harmonic mean of 25.4.", "The remaining notes are on the crystal's structure and ground state.", "The crystal's relaxation moved far from the starting structure."]}, "run_times": {"this_property": ["r²SCAN single point with band energies, 11 runs (12 atoms, 210 k-points): from 19 s (bands at 320 k-points) to 50 s (bands at 897 k-points) on 16 vCPUs (AMD EPYC), summing to 5.8 min.", "BoltzTraP2, band interpolation and Boltzmann transport, 3 runs (12 atoms, 5 bands): from 4 s (176 irreducible k-points) to 8 s (1,322 irreducible k-points) on 4 vCPUs (AMD EPYC), summing to 18 s.", "BoltzTraP2, band interpolation and Boltzmann transport (12 atoms, 5 bands, 3,588 irreducible k-points): 25 s on 32 vCPUs (AMD EPYC).", "Together these used 1.8 vCPU-hours."]}}